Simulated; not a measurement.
{"step": "Ta(CH3)(NH2)Cl2* + H* → Ta(NH2)Cl2* + CH4*", "face": "ε-TaN(10-11)", "about": "Part of a network of reactions for the thermal atomic layer deposition of TaN on itself. The slab was cut from the crystal at rev-vdW-DF2's lattice (a = 5.210, c = 2.913 Å), and is 9.2 Å thick, with its lowest 58% of atoms held and N outermost. In rev-vdW-DF2 it had the lowest surface energy of 12 endings with the film's own formula, of 4 low-index faces that aren't polar, each in its smallest cell. In rev-vdW-DF2's tests of this slab with Cl, CO and an adatom, a finer k-mesh than the energies' moved an energy of adsorption by up to 0.02 eV (0.7%), a wider cell (where the site was the same) by 0.006 eV (0.3%), and more held layers by 0.03 eV (1.1%), where the percentages are of those energies' mean size. Vibrations are taken on a rigid slab, so by the reduced mass the stretch of a bond to one of its N, other than H's, can be a quarter or more too low. The film is taken to be this form of the crystal, though it may grow in another, or be amorphous.", "method": "Plane-wave PAW DFT in our DFT code. rev-vdW-DF2 made the structures and vibrations, from starts that learned potentials proposed, and r²SCAN+rVV10, optB88-vdW and RPBE are single points on those structures. optB88-vdW is close kin to rev-vdW-DF2, so their agreement shows little, and RPBE has no dispersion, so it binds large fragments too weakly. A star marks what is adsorbed. Each fragment is alone in its cell on a clean face, where a film that grows is crowded and rough. Energies are electronic, with no zero-point energy unless they say so. The slab is Ta48N48, with its lowest 56 atoms held, in a cell of 1.12 nm² by 27.5 Å, with a dipole correction. Its k-mesh is 2×2 shifted for structures and 3×3 shifted for energies, which are extrapolated from a Gaussian smearing of 0.2 eV. Each energy had a search for lower electronic states. rev-vdW-DF2's also tested for a magnet, and the other methods have spin only where it found one. Wavenumbers are with the slab held still, so by the reduced mass the stretch of a bond to one of its atoms is too low, by up to about half where that atom is much the lighter. Reactants and products are each at their lowest found, and apart, from runs that aren't among those timed here. Atoms count as bonded within 1.22 times the sum of their covalent radii plus 0.1 Å, and hollows of different stacking aren't told apart.", "search": "The learned potential PET-MAD began 18 scans and 40 guesses with the bonds half made, and refined the lowest, which it also tried at 24 other places. Another learned potential climbed from 32 copies of the lowest tops. DFT tried 3 of the lowest paths, and a lower one may exist. Moves between sites and conformers are taken to be faster than the step. One calculator jumped between all these structures, which is the likely cause of any warning on its trajectory's energy.", "known_errors": ["Against 15 barriers of small molecules on Ru, Rh, Ir and NiAl, derived from measurements (three are those of functionals that match molecular beams, one of them RPBE), the mean absolute error was 0.41 eV (46% of the mean size) in rev-vdW-DF2, 0.50 (55%) in r²SCAN+rVV10, 0.35 (39%) in optB88-vdW and 0.16 (18%) in RPBE. On average rev-vdW-DF2 put the 7 from the gas 0.56 eV (77%) too low, the 5 splittings on the surface 0.29 eV (31%) too low and the 3 recombinations 0.28 eV (22%) too high. In rev-vdW-DF2, 29 differences between them of over 0.2 eV (0.87 on average) were 58% off, and 86% had the right sign. So rev-vdW-DF2 missed our pass mark (0.2 eV and 25%, with differences under 50% off and 85% right in sign). RPBE met it. Trends between faces are barely tested. No measured case had a halogen, a precursor or a large ligand, or was on Mo or a silicide.", "In all 26 whole reactions that were checked against tabulated enthalpies (of metal halides, carbonyls and RuO₄), all four methods put the way from the gaseous precursor to the film too far uphill, by a mean 1.6 to 1.9 eV a molecule (47% to 57% of the mean size). Their spread doesn't show this error, and how it's shared among the steps is unknown.", "A random 162 steps were searched again on PET-MAD alone, about three times as hard and from another seed. In rev-vdW-DF2 its top was over 0.1 eV lower (about 14% of a typical barrier) in 24, and that much higher in 11. Only 10 of the lower ones were converged saddles that lead to the products, and those were at most 0.5 eV lower.", "As a test of the program alone, VASP made r²SCAN+rVV10 single points on the same structures for 1099 steps of smaller fragments without spin. Its barriers differed from our DFT code's by a mean 0.004 eV (0.6% of their mean size), and by at most 0.03."], "outcome": "The top is a saddle that was converged on DFT's forces, with a negative curvature along its mode. DFT relaxations from its two sides gave the structures before and after it. Those could stop at 0.05 eV/Å, so either may be a shelf and no true minimum.", "top_above_the_reactants_eV": {"rev-vdW-DF2": 1.78, "r²SCAN+rVV10": 1.86, "optB88-vdW": 1.76, "RPBE": 1.52, "range": "0.34 eV, 20% of their mean size (0.10 eV without RPBE)"}, "reaction_energy_eV": {"rev-vdW-DF2": 0.43, "r²SCAN+rVV10": 0.46, "optB88-vdW": 0.4, "RPBE": 0.04, "range": "0.42 eV, 126% of their mean size (0.06 eV without RPBE)", "signs": "agree"}, "rates": {"about": "By transition-state theory, at kT/h over the highest in free energy of the top and the two sides, with no tunnelling, diffusion or count of equivalent paths. Where two fragments meet, a constant is per site, and is to be multiplied by both coverages. The adsorbate's atoms vibrate harmonically on a rigid slab, with imaginary modes and those under 50 cm⁻¹ raised to that, which understates the entropy of what is loosely bound.", "°C": [200, 300, 400], "forward": {"rev-vdW-DF2_zero_point_change_to_the_top_eV": 0.0, "rev-vdW-DF2_prefactor_over_the_top_at_300_°C_per_s": "3.7e+13", "log10_rate_constant_per_s": {"rev-vdW-DF2": [-5.5, -2.1, 0.3], "r²SCAN+rVV10": [-6.3, -2.7, -0.3], "optB88-vdW": [-5.2, -1.9, 0.5], "RPBE": [-2.6, 0.2, 2.3], "range": [3.7, 2.9, 2.6], "range_without_RPBE": [1.1, 0.8, 0.8]}}, "backward": {"rev-vdW-DF2_zero_point_change_to_the_top_eV": -0.11, "rev-vdW-DF2_prefactor_over_the_top_at_300_°C_per_s": "8.9e+11", "log10_rate_constant_per_s": {"rev-vdW-DF2": [-1.3, 1.0, 2.7], "r²SCAN+rVV10": [-1.7, 0.7, 2.4], "optB88-vdW": [-1.4, 1.0, 2.6], "RPBE": [-2.6, -0.1, 1.7], "range": [1.3, 1.1, 1.0], "range_without_RPBE": [0.4, 0.3, 0.3]}}}, "in_rev-vdW-DF2": {"apart": {"Ta(CH3)(NH2)Cl2*": "Ta to 2 N and 4 Ta; C to 1 Ta; H to 1 Ta; Cl to 1 Ta; N to 2 Ta", "H*": "H to 2 Ta", "Ta(NH2)Cl2*": "Ta to 2 N and 4 Ta; Cl to 1 Ta; N to 1 Ta", "CH4*": "C to 1 Ta; H to 1 Ta"}, "along_the_path": {"before": {"eV_against_the_top_on_the_structures_mesh": -0.78, "parting_Ta1–C2_Å": 2.19, "forming_C2–H11_Å": 2.47, "bonded": "Ta to 1 N and 2 Ta; Cl to 2 Ta; N to 1 Ta; H to 2 Ta"}, "top": {"eV_against_the_top_on_the_structures_mesh": 0.0, "parting_Ta1–C2_Å": 2.35, "forming_C2–H11_Å": 1.5, "bonded": "Ta to 1 N and 2 Ta; Cl to 2 Ta; N to 1 Ta"}, "after": {"eV_against_the_top_on_the_structures_mesh": -1.15, "parting_Ta1–C2_Å": 4.74, "forming_C2–H11_Å": 1.12, "bonded": "Ta to 1 N and 4 Ta; C to 1 Ta; Cl to 1 Ta; N to 1 Ta; H to 1 Ta"}}, "at_the_top": {"bonds_to_the_slab_Å": {"Ta1–N(s)": [1.97], "Ta1–Ta(s)": [2.88, 2.94], "Cl7–Ta(s)": [2.62, 3.04], "N8–Ta(s)": [2.21]}, "own_bonds_Å": {"Ta1–C2": 2.35, "Ta1–Cl6": 2.38, "Ta1–Cl7": 2.56, "Ta1–N8": 2.17, "Ta1–H11": 1.87}, "bader_charge_e": -0.36, "bader_charges_e": {"Ta1": 1.89, "C2": -0.35, "Cl6": -0.6, "Cl7": -0.66, "N8": -1.29}, "work_function_eV": {"clean": 4.28, "with_it": 4.33}, "d_band_centre_of_the_bonded_atoms_when_clean_eV": 0.9, "largest_move_of_a_slab_atom_Å": 0.16, "wavenumbers_cm-1": "1034i 47 69 75 90 118 126 171 189 205 227 238 266 309 376 421 504 550 640 697 779 820 1015 1190 1368 1405 1507 1694 2914 2984 3028 3337 3414", "structure_Å": "Ta1 0.00 0.00 1.49; C2 1.47 1.67 2.24; H3 1.65 2.72 1.94; H4 1.02 1.71 3.25; H5 2.43 1.15 2.31; Cl6 0.96 -1.16 3.34; Cl7 -1.71 1.90 1.57; N8 -1.43 -1.63 1.59; H9 -1.20 -2.30 2.33; H10 -2.45 -1.52 1.56; H11 0.86 1.54 0.87; Ta(s) 0.57 0.59 -1.27; Ta(s) -0.79 -2.03 -0.49; N(s) 1.02 -1.01 0.15; Ta(s) -2.94 0.56 -0.86; Ta(s) -0.72 3.17 -0.50"}}, "run_times": ["a search for a fragment's poses with the learned potential PET-MAD (106 atoms): 1,397 s on 16 vCPUs (Intel Xeon).", "a search for a step's saddles with the learned potential PET-MAD (107 atoms): 2,638 s on 16 vCPUs (Intel Xeon).", "rev-vdW-DF2 search for a saddle and its ends in our DFT code, with the learned potential PET-MAD choosing the steps (107 atoms): 5,701 s on 16 vCPUs (Intel Xeon).", "rev-vdW-DF2 relaxation of a slab in our DFT code (96 atoms): 72 s on 16 vCPUs (AMD EPYC).", "rev-vdW-DF2 single point on a slab in our DFT code, with a search for lower electronic states, 2 runs (96 atoms): 88 to 674 s each on 16 vCPUs (AMD EPYC, Intel Xeon).", "r²SCAN+rVV10 single point on a slab in our DFT code, with a search for lower electronic states, 2 runs (96 to 107 atoms): 280 to 707 s each on 16 vCPUs (AMD EPYC, Intel Xeon).", "optB88-vdW single point on a slab in our DFT code, with a search for lower electronic states, 2 runs (96 to 107 atoms): 127 to 243 s each on 16 vCPUs (AMD EPYC, Intel Xeon).", "RPBE single point on a slab in our DFT code, with a search for lower electronic states, 2 runs (96 to 107 atoms): 103 to 287 s each on 16 vCPUs (Intel Xeon).", "searches for saddles and their ends with a learned potential, and not DFT (107 atoms): 21 s on one shared H100.", "a run of our DFT code that needed more memory (107 atoms): 888 s on 16 vCPUs (Intel Xeon).", "rev-vdW-DF2 single point on a slab in our DFT code, with a search for lower electronic states (107 atoms): 377 s on 32 vCPUs (AMD EPYC).", "rev-vdW-DF2 force constants of an adsorbate by finite differences in our DFT code, 2 runs (107 atoms): 1,256 to 3,828 s each on 16 vCPUs (AMD EPYC, Intel Xeon)."]}